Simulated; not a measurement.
{"formula": "Cu3PSe2S2", "space_group": "Pmn2_1", "property": "point defect", "of": {"defect": "Cl on S's site"}, "method": {"name": "r²SCAN supercell at one k-point, searched from several starting structures in PBEsol, corrected for its size, and set against HSE06's band edges", "program": "VASP 6.6.1, with our DFT code for the band edges and the permittivity, and pydefect 0.10.1 for the correction"}, "notes": ["Charges from +1 to −1 were calculated, in a supercell of 64 atoms whose images lie 11.6 Å apart. There, at one mean-value k-point, away from Γ, VASP relaxed ten defect structures with PBEsol, and then, with r²SCAN, the best at each charge that the defect held. A relaxation stops, often at its first step in the second functional, once it is predicted to gain under 4 meV more in the first or 8 meV in the second, and that gain is counted. One that runs out of steps may have up to 50 meV left. The size correction (after Kumagai and Oba) uses a static permittivity of 11.4 to 11.8 by axis.", "Cl₂ is taken as no richer than at 1000 K and 1 bar, and all else is at 0 K.", "Only the nearest neighbours are listed, so longer bonds may be left out.", "The remaining notes are on the crystal's structure and ground state.", "r²SCAN puts Cu's and Ag's filled d levels too high, so such a compound's gap is typically 0.6 to 1.1 eV too narrow, and can close."], "caution": "Some of these results are doubtful; see the notes after them.", "structure": {"cell": {"a": 7.371, "b": 6.509, "c": 6.238}, "sites": [["Cu", "2a", 0, 0.1721, 0], ["Cu", "4b", 0.2476, 0.3406, 0.4621], ["P", "2a", 0, 0.8188, 0.492], ["Se", "2a", 0, 0.1435, 0.6127], ["Se", "2a", 0, 0.8241, 0.1311], ["S", "4b", 0.2348, 0.6623, 0.6016]], "relaxed_in": "r²SCAN", "starting_structure": "a calculated one from the Materials Project"}, "values": {"host_band_gap_eV": 1.57, "stable_charges": null, "transition_levels": [{"charges": "0/-1", "above_valence_band_eV": null, "below_conduction_band_eV": null}], "formation_energy_with_fermi_level_at_valence_band_top_eV": {"0": null, "-1": 1.66}, "formation_energy_with_fermi_level_in_mid_gap_eV": null, "growth_for_these_energies": {"favours_the_defect": "most", "chemical_potentials_from_elements_at_0_K_eV": {"Cl": -1.2, "S": -0.59}, "in_equilibrium_with": ["the phases into which the crystal would decompose, in its place", "Cl₂ gas at 1000 K and 1 bar", "solid Cu₃PS₄ from the Materials Project", "solid Cu₃PSe₃S from our own calculations", "solid CuP₂ from the Materials Project", "solid Cu₃Se₂ from the Materials Project"]}}, "ground_state": {"method": "r²SCAN", "program": "our DFT code", "energy_above_hull_meV_per_atom": 19, "magnetic_order": "none"}, "notes_on_the_results": {"notes": ["Aligned by the mean electrostatic potential, HSE06's valence-band top lies 0.56 eV below r²SCAN's, and its conduction-band bottom 0.20 eV above r²SCAN's, whose gap is 0.81 eV with the supercell's settings. Unless it is said below, a deep level stays put while those edges move, so its depth changes by that edge's shift.", "At a charge of −1, it has 3 Cu at 2.32 to 2.37 Å, where S had 1 P at 2.12 Å and 3 Cu at 2.25 to 2.32 Å (of which 1 P is now 3.04 Å away), and lies 0.9 Å off the site.", "These energies put the crystal 19 meV per atom above its competing phases of other formulas, which is within the functional's error, so it is taken as level with them, which narrows the chemical potentials' range or fixes them.", "By a count of its electrons it could be a donor, but no run at a positive charge gave a state that is counted. r²SCAN's valence band lies above HSE06's, and may cover a donor level. So any level near that band may be wrong, and a positive charge may be stable. The hole at a charge of 0 may then be deep, so that charge's energy and levels aren't settled. That charge may be the lowest in mid-gap, so the energy there isn't settled.", "These numbers aren't settled, and are only for information. The charges that came out stable are 0 and −1. With the Fermi level at the valence-band top, the formation energy came out at 1.60 eV at a charge of 0. Counted from the valence-band top, the runs put the level (0/−1) at 0.06 eV. In mid-gap the formation energy came out at 0.87 eV."], "on_the_method": {"known_error": "Twenty donors' levels were 0.15 eV from measured ones on average, but the seven deeper than 0.1 eV were 0.4 off and the worst 1.4; formation energies were 0.5 eV off for Schottky and Frenkel pairs, nearly all in halides, and a like calculation of neutral oxygen vacancies was 0.8 eV off."}}, "run_times": {"this_property": ["Our DFT code, r²SCAN single point (16 atoms, 36 k-points): 16 s on 4 vCPUs (Intel Xeon Platinum 8488C).", "Our DFT code, HSE06 single point with band energies (16 atoms, 54 k-points, bands at 3 k-points): 4.8 min on 16 vCPUs (Intel Xeon).", "Our DFT code, r²SCAN single point with band energies (16 atoms, 64 k-points, bands at 4 k-points): 5 s on 16 vCPUs (AMD EPYC).", "Our DFT code, r²SCAN DFPT Γ-point phonons, permittivity and Born charges with their ground state (16 atoms, 96 k-points, 504-point k-mesh for the density and further k-points of its own for the field's response): 4.5 min on 16 vCPUs (AMD EPYC).", "pydefect, finite-size charge corrections, 9 runs: 2 to 3 s each on 4 vCPUs, summing to 22 s.", "Its runs, timed or not, include those on the perfect crystal, and any on an element, but not those behind its hull of competing phases."]}}